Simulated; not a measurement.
{"title": "The residual resistivity of ZrSi2 (C49) with vacancies on sites of Si, 11.8 for each 100 of all its sites, which is 18% of its Si sites", "composition, at.%": {"Zr": 37.8, "Si": 62.2}, "the perfect crystal": "ZrSi2 (C49), Cmcm (63)", "series": ["The residual resistivity of ZrSi2 (C49) with vacancies on sites of Si", "The residual resistivity of ZrSi2 (C49) with defects, about 12 for each 100 of all the crystal's sites", "The residual resistivity of silicides with vacancies on sites of Si, about 12 for each 100 of all the crystal's sites"], "method": "The Kubo–Greenwood formula, summed by our own script on the levels and velocities of plane-wave PAW DFT in VASP 6.6.1, in r²SCAN, PBEsol and LDA, all on structures that PBEsol relaxed at 400 eV on 2×2×2 k-points. Each method has one self-consistent run on each cell, on 8 other inequivalent k-points, at 400 eV, with a Gaussian smearing of 0.1 eV and the PBE PAW datasets Si and Zr_sv. The runs have no spin, and no moments were tried. A periodic cell conducts perfectly by itself, so each one's conductivity, as a mean over directions, was summed with an added scattering rate η of 0.1 to 0.5 eV (a Lorentzian's half width), and fitted to 1/(ρ + aη) + cη. The result is the cells' mean ρ, and the extrapolation is our own. The atoms are at rest, so it leaves out phonons, as well as grain boundaries, surfaces, spin–orbit coupling and localisation beyond the cell.", "structures found by": "Three supercells of different shapes each had 68 Zr and 136 Si sites. In each, 24 random Si atoms were taken out. Each cell was shaken and relaxed on the learned potential PET-MAD, and PBEsol then relaxed its atoms and its cell. The disorder is frozen in, and wasn't annealed. We didn't calculate whether the crystal would hold so much, or would hold it in this form, so a real film may instead have other defects, clusters or a second phase.", "our tests": "We compared about 680 of our results with about 3 defects for each 100 sites, in PBEsol, with the dilute limit by another method and program, which they needn't match exactly. In hosts with ample carriers, about 530 defects with no spin gave a median of 0.99 times that limit, with four fifths between 0.78 and 1.22 times, and all between 0.3 and 2.5. Another 70 weak scatterers, whose limit is under 5 µΩ·cm, gave 0.8 to 2.3 times, and 34 that were run with spin 0.2 to 1.9. In semimetals and other hosts with few carriers, 46 gave 0.1 to 3.3 times. That leaves out the cases that we call unresolved and ten whose guests lay in another place, and no larger amount was compared. The functionals share these errors, so their spread is no bound on them.", "lab check": "This method narrowly passed its lab check on crystals. r²SCAN (or PBEsol, for three with moments) was off by a factor of 1.32 on average, where our limit for passing is 1.35, against the measured residual resistivities of 21 crystals with 2 to 26% of vacancies or solutes. It gave 0.6 to 1.3 times the measured value, but 3.5 times for one nitride whose perfect crystal is unstable. It put in the right order all ten pairs that differ only in amount, and whose measured values differ by over 20%. None had interstitials or exchanged atoms, and none was of NiAl, TiN, Ru, Mo, Rh or Ir.", "results": {"r²SCAN": {"the residual resistivity, in µΩ·cm": 217, "the same from each cell alone, µΩ·cm": [230, 204, 218], "the same from η of 0.2 to 0.6 eV, µΩ·cm": 218, "the same for the perfect crystal, which should give zero, µΩ·cm": 5.4, "states at the Fermi level, per eV and atom": 0.4, "the perfect crystal's states there": 0.2}, "PBEsol": {"the residual resistivity, in µΩ·cm": 208, "the same from each cell alone, µΩ·cm": [219, 196, 210], "the same from η of 0.2 to 0.6 eV, µΩ·cm": 209, "the same for the perfect crystal, which should give zero, µΩ·cm": 6.1, "states at the Fermi level, per eV and atom": 0.44, "the perfect crystal's states there": 0.23}, "LDA": {"the residual resistivity, in µΩ·cm": 208, "the same from each cell alone, µΩ·cm": [219, 196, 210], "the same from η of 0.2 to 0.6 eV, µΩ·cm": 209, "the same for the perfect crystal, which should give zero, µΩ·cm": 6.2, "states at the Fermi level, per eV and atom": 0.44, "the perfect crystal's states there": 0.23}}, "the methods' range, as % of their mean": 4, "the resistivity over the number of defects for each 100 of all the sites, µΩ·cm": {"r²SCAN": 18, "PBEsol": 18, "LDA": 18}, "each element's rough share of the states at the Fermi level within the atoms' spheres, in r²SCAN, %": {"Zr": 78, "Si": 22}, "the relaxed cells, in PBEsol": {"density, g/cm³": 4.79, "the perfect crystal's density, g/cm³": 5.0, "swelling over the perfect crystal with as many sites, % by volume (unsure by 0.5 points or more)": -2.6, "the largest principal strain of any cell against the perfect crystal, at equal volumes, % (unsure by up to 2 points)": 1.3, "rms move of the atoms from their sites, Å": 0.16, "shortest and typical distance from an atom of the first element to the nearest of the second, Å": {"Zr–Zr": [3.15, 3.45], "Zr–Si": [2.6, 2.67], "Si–Si": [2.33, 2.46]}}, "the first cell": {"vectors, Å": [[-0.007, -14.358, -0.013], [3.651, -0.01, -14.557], [14.635, 0.01, 3.647]], "atoms, Å": [["Si", 5.41, -13.7, -11.89], ["Si", 5.47, -10.8, -13.62], ["Si", 5.47, -3.55, -11.85], ["Si", 3.59, -6.24, -4.54], ["Si", 3.65, -7.84, -6.36], ["Si", 3.63, -3.57, -6.26], ["Si", 3.64, -10.77, -4.54], ["Si", 3.64, -6.17, -0.87], ["Si", 3.65, -7.8, -2.7], ["Si", 3.65, -10.78, -0.92], ["Si", 7.34, -6.44, -11.8], ["Si", 3.62, -7.93, 0.89], ["Si", 7.36, -3.63, -13.6], ["Si", 7.28, -10.79, -11.86], ["Si", 5.4, -13.66, -8.19], ["Si", 5.45, -0.84, -10.02], ["Si", 5.42, -10.76, -10.0], ["Si", 5.45, -13.65, -4.55], ["Si", 5.44, -0.91, -6.37], ["Si", 5.51, -10.77, -6.37], ["Si", 5.45, -3.58, -4.64], ["Si", 5.45, -0.64, -2.61], ["Si", 5.49, -10.77, -2.71], ["Si", 5.51, -3.64, -0.76], ["Si", 9.11, -13.56, -11.84], ["Si", 5.43, -0.67, 0.83], ["Si", 5.51, -10.79, 0.87], ["Si", 9.15, -3.61, -11.81], ["Si", 7.32, -6.36, -8.19], ["Si", 7.28, -8.0, -9.99], ["Si", 7.34, -3.6, -10.01], ["Si", 7.29, -10.78, -8.2], ["Si", 7.32, -6.36, -4.54], ["Si", 7.31, -7.96, -6.38], ["Si", 7.32, -3.59, -6.33], ["Si", 7.3, -10.79, -4.54], ["Si", 7.35, -6.36, -0.91], ["Si", 7.35, -7.97, -2.74], ["Si", 7.29, -10.8, -0.91], ["Si", 7.35, -7.78, 1.01], ["Si", 7.31, -3.61, 0.96], ["Si", 10.98, -10.79, -11.84], ["Si", 9.11, -13.55, -8.21], ["Si", 9.16, -0.78, -10.0], ["Si", 9.13, -3.59, -8.2], ["Si", 9.18, -13.53, -4.53], ["Si", 9.12, -0.78, -6.35], ["Si", 9.15, -10.82, -6.38], ["Si", 9.13, -3.59, -4.57], ["Si", 9.14, -13.57, -0.94], ["Si", 9.14, -0.81, -2.7], ["Si", 12.81, -13.75, -11.76], ["Si", 9.19, -0.8, 0.9], ["Si", 9.13, -10.78, 0.93], ["Si", 12.79, -3.6, -11.82], ["Si", 11.01, -6.49, -8.18], ["Si", 10.95, -7.86, -10.1], ["Si", 11.01, -3.58, -9.98], ["Si", 11.01, -10.8, -8.21], ["Si", 11.0, -6.45, -4.54], ["Si", 11.05, -8.03, -6.34], ["Si", 10.97, -3.56, -6.33], ["Si", 11.02, -10.81, -4.65], ["Si", 11.02, -6.41, -0.94], ["Si", 10.97, -8.05, -2.74], ["Si", 11.03, -3.58, -2.76], ["Si", 10.98, -10.78, -0.82], ["Si", 14.6, -6.44, -11.81], ["Si", 10.99, -7.97, 0.89], ["Si", 11.0, -3.56, 0.91], ["Si", 14.63, -10.8, -11.83], ["Si", 12.86, -13.82, -8.33], ["Si", 12.81, -10.78, -10.01], ["Si", 12.8, -3.6, -8.21], ["Si", 12.82, -0.62, -6.29], ["Si", 12.82, -10.81, -6.39], ["Si", 12.77, -3.56, -4.53], ["Si", 12.75, -0.37, -2.67], ["Si", 12.85, -3.6, -0.93], ["Si", 12.8, -13.79, 2.59], ["Si", 12.81, -10.8, 0.87], ["Si", 12.78, -3.6, 2.69], ["Si", 14.66, -7.82, -9.87], ["Si", 14.6, -3.61, -9.96], ["Si", 14.61, -10.81, -8.24], ["Si", 14.64, -6.58, -4.7], ["Si", 14.88, -10.8, -4.83], ["Si", 14.66, -7.77, -2.67], ["Si", 14.63, -3.53, -2.69], ["Si", 14.64, -10.8, -0.9], ["Si", 14.64, -6.35, 2.74], ["Si", 14.64, -7.71, 0.8], ["Si", 14.56, -3.54, 0.87], ["Si", 14.65, -10.78, 2.73], ["Si", 16.43, -0.66, -9.95], ["Si", 16.46, -10.77, -9.96], ["Si", 16.53, -3.6, -8.25], ["Si", 16.46, -0.57, -6.31], ["Si", 1.74, -13.6, -4.59], ["Si", 1.79, -0.6, -6.5], ["Si", 1.8, -10.75, -6.41], ["Si", 1.76, -3.56, -4.61], ["Si", 1.85, -13.85, -0.82], ["Si", 1.76, -0.85, -2.72], ["Si", 1.8, -10.75, -2.75], ["Si", 3.58, -6.58, -11.7], ["Si", 3.62, -7.95, -13.61], ["Si", 3.63, -3.59, -13.65], ["Si", 3.64, -10.81, -11.85], ["Si", 3.65, -6.52, -8.3], ["Si", 3.65, -3.58, -10.16], ["Si", 3.64, -10.78, -8.14], ["Zr", 5.45, -5.69, -13.58], ["Zr", 5.45, -8.68, -11.83], ["Zr", 3.63, -12.89, -6.34], ["Zr", 3.6, -1.47, -4.54], ["Zr", 3.59, -12.89, -2.75], ["Zr", 3.64, -1.63, -0.94], ["Zr", 3.64, -12.89, 0.89], ["Zr", 7.33, -1.47, -11.83], ["Zr", 5.5, -5.65, -10.04], ["Zr", 5.44, -8.65, -8.16], ["Zr", 5.45, -5.67, -6.39], ["Zr", 5.45, -8.62, -4.53], ["Zr", 5.5, -5.57, -2.71], ["Zr", 5.49, -8.62, -0.9], ["Zr", 5.52, -5.75, 0.98], ["Zr", 9.1, -8.73, -11.85], ["Zr", 7.21, -12.89, -10.03], ["Zr", 7.33, -1.49, -8.2], ["Zr", 7.27, -12.91, -6.37], ["Zr", 7.3, -1.49, -4.52], ["Zr", 7.29, -12.9, -2.74], ["Zr", 7.29, -1.51, -0.86], ["Zr", 7.34, -12.92, 0.93], ["Zr", 10.94, -1.46, -11.84], ["Zr", 9.18, -5.7, -9.98], ["Zr", 9.17, -8.7, -8.17], ["Zr", 9.19, -5.71, -6.38], ["Zr", 9.14, -8.71, -4.59], ["Zr", 9.2, -5.66, -2.74], ["Zr", 9.13, -8.69, -0.87], ["Zr", 9.19, -5.66, 0.9], ["Zr", 12.85, -8.68, -11.8], ["Zr", 10.98, -12.89, -10.03], ["Zr", 10.98, -1.47, -8.16], ["Zr", 11.02, -12.92, -6.44], ["Zr", 10.98, -1.44, -4.54], ["Zr", 10.98, -12.74, -2.7], ["Zr", 11.02, -1.5, -0.94], ["Zr", 10.94, -12.89, 0.94], ["Zr", 14.64, -1.51, -11.8], ["Zr", 12.79, -5.73, -10.0], ["Zr", 12.78, -8.69, -8.24], ["Zr", 12.78, -5.66, -6.35], ["Zr", 12.89, -8.74, -4.55], ["Zr", 12.85, -5.71, -2.78], ["Zr", 12.82, -8.69, -0.91], ["Zr", 12.78, -5.71, 0.93], ["Zr", 12.82, -8.66, 2.74], ["Zr", 14.68, -12.9, -10.05], ["Zr", 14.66, -1.54, -8.15], ["Zr", 14.66, -12.94, -6.47], ["Zr", 14.56, -1.43, -4.5], ["Zr", 14.6, -12.79, -2.83], ["Zr", 14.55, -1.4, -0.97], ["Zr", 14.68, -12.88, 0.96], ["Zr", 14.57, -1.52, 2.74], ["Zr", 16.45, -5.71, -10.0], ["Zr", 16.44, -8.72, -8.12], ["Zr", 16.48, -5.59, -6.34], ["Zr", 16.49, -8.64, -4.51], ["Zr", 1.81, -5.64, -6.47], ["Zr", 1.85, -8.63, -4.57], ["Zr", 1.79, -5.59, -2.7], ["Zr", 1.8, -8.63, -0.93], ["Zr", 3.61, -12.92, -13.7], ["Zr", 3.61, -1.46, -11.85], ["Zr", 3.6, -12.89, -9.98], ["Zr", 3.6, -1.62, -8.21]]}, "run_times": ["relaxations with the learned potential PET-MAD, and not DFT, 4 runs (180 to 204 atoms): 17 to 33 s each on 4 vCPUs (AMD EPYC, Intel Xeon).", "PBEsol relaxation, in VASP, 6 runs (180 to 204 atoms): 2,142 to 5,752 s each on 32 vCPUs (AMD EPYC, Intel Xeon).", "r²SCAN single point with optical matrix elements, in VASP, 6 runs (180 to 204 atoms): 1,566 to 4,697 s each on 32 vCPUs (AMD EPYC).", "PBEsol single point with optical matrix elements, in VASP, 6 runs (180 to 204 atoms): 1,010 to 2,031 s each on 32 vCPUs (AMD EPYC, Intel Xeon).", "LDA single point with optical matrix elements, in VASP, 6 runs (180 to 204 atoms): 1,492 to 2,297 s each on 32 vCPUs (AMD EPYC, Intel Xeon)."]}